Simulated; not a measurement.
{"formula": "Tm3Pt4", "space_group": "R-3", "property": "Bader charges", "method": {"name": "r²SCAN, with Bader's analysis of the density", "program": "our DFT code", "known_error": "In our tests on ten compounds of lanthanides with 4f in the core, our DFT code's charge on the lanthanide was 0.03 to 0.08 e higher than VASP's, and no other element's differed by more."}, "notes": ["Sites are numbered by element in the order of the structure's list, and are given only where an element's atoms differ by 0.05 e or more.", "A Bader charge is not an oxidation state: in a salt it's usually smaller, and in an alloy it also counts how the atoms share the space.", "Our own script averages the atoms' charges, and gives any maximum of the density on a bond between two like atoms of a non-metal or metalloid to those atoms.", "Electrons between the atoms, as in an electride, count as an atom's unless the density has a maximum there.", "The values leave out spin–orbit coupling.", "The remaining notes are on the crystal's structure and ground state.", "Tm is calculated as trivalent, with its 4f electrons held in the core, so their moment and levels are left out. Its PAW file is pslibrary's, regenerated with an added f projector that was set by agreement with VASP.", "The ground state's values with spin–orbit coupling are our DFT code's without it, plus the changes that VASP finds in r²SCAN, since our DFT code can't add it with our PAW files that hold 4f electrons in the core."], "values": {"mean_charges_e": {"Tm": 1.73, "Pt": -1.29}, "charges_of_unlike_sites_e": {"Pt1": -1.28, "Pt2": -1.1, "Pt3": -1.33}, "mean_basin_volumes_Å3": {"Tm": 13.8, "Pt": 23.8}}, "structure": {"cell": {"a": 12.943, "c": 5.647}, "sites": [["Tm", "18f", 0.0416, 0.2103, 0.237], ["Pt", "3a", 0, 0, 0], ["Pt", "3b", 0, 0, 0.5], ["Pt", "18f", 0.052, 0.2703, 0.7198]], "relaxed_in": "r²SCAN", "starting_structure": "a calculated one from the Materials Project"}, "ground_state": {"method": "r²SCAN", "program": "our DFT code", "energy_above_hull_meV_per_atom": 0, "magnetic_order_without_4f_moments": "none"}, "run_times": {"this_property": ["Our DFT code, r²SCAN single point with Bader charges (14 atoms, 320 k-points): 18 s on 16 vCPUs (AMD EPYC)."]}}